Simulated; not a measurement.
{"formula": "RbKSn2As2", "space_group": "P3m1", "property": "orbital make-up of the electronic states", "method": {"name": "r²SCAN+rVV10, with Löwdin's projections of the states", "program": "our DFT code", "known_error": "In our tests on 61 crystals, our DFT code and VASP agreed within 0.05 eV on a centre and 1 point on a share nine times in ten, but another choice of orbitals often changes a share by 10 to 60% of itself, and typically moves a centre by 0.1 eV, or by 0.3 for an early metal's d and 0.7 for a metal's p."}, "notes": ["Our DFT code projects the states on free atoms' orbitals, made orthogonal by Löwdin's method, and our own script averages over energy, so counts and shares are approximate.", "A shell's centre is the mean energy of the middle 80% of its filled states, over all its element's atoms, and its marks are the means around their 10% and 90% points. Its count includes its share of the bonds, so a formally empty shell has one too.", "Energies are from the valence-band top, and states are counted down to −17 eV. A shell may have gaps between its marks, so its centre is a mean and needn't be a level. Weight in a distant band can pull a mark far out, and the centre too.", "The shares of the highest filled and the lowest empty state are means over any states that are degenerate with them. Those within 0.3 eV can differ, since a flatter band nearby can outweigh that state.", "The rest of the states lies in shells that aren't named, such as most elements' outer s, or in no orbital, as between the atoms. Most metals' empty p shells aren't projected on, so their neighbours' counts and shares take in part of that weight.", "These states are calculated without spin–orbit coupling, which would split Rb 4p and Sn 5p."], "caution": "Some of these results are doubtful; see the notes after them.", "structure": {"cell": {"a": 4.133, "c": 12.972}, "sites": [["Rb", "1a", 0, 0, 0], ["K", "1b", "1/3", "2/3", 0.5003], ["Sn", "1c", "2/3", "1/3", 0.2255], ["Sn", "1c", "2/3", "1/3", 0.7127], ["As", "1a", 0, 0, 0.3268], ["As", "1b", "1/3", "2/3", 0.8137]], "relaxed_in": "r²SCAN+rVV10", "starting_structure": "a calculated one from the Open Quantum Materials Database"}, "values": {"filled_shells": {"Rb 4p": {"electrons_per_atom": 6.0, "centre_eV": -12.34, "lower_mark_eV": -12.6, "upper_mark_eV": -12.0}, "K 3p": {"electrons_per_atom": 6.0, "centre_eV": -14.86, "lower_mark_eV": -15.0, "upper_mark_eV": -14.8}, "Sn 5s": {"electrons_per_atom": 1.6, "centre_eV": -6.68, "lower_mark_eV": -10.6, "upper_mark_eV": -2.2}, "Sn 5p": {"electrons_per_atom": 2.5, "centre_eV": -2.76, "lower_mark_eV": null, "upper_mark_eV": -1.0}, "As 4s": {"electrons_per_atom": 1.7, "centre_eV": -10.57, "lower_mark_eV": -12.0, "upper_mark_eV": -5.9}, "As 4p": {"electrons_per_atom": 3.8, "centre_eV": -2.58, "lower_mark_eV": -6.2, "upper_mark_eV": -1.0}}, "shares_within_0.3_eV_of_the_valence_band_top_percent": {"As 4p": 55, "Sn 5p": 24, "Sn 5s": 10, "As 4s": 1, "the rest": 10}, "shares_within_0.3_eV_of_the_conduction_band_bottom_percent": {"Sn 5p": 35, "As 4s": 21, "Sn 5s": 13, "As 4p": 10, "the rest": 22}, "shares_of_the_highest_filled_state_percent": {"As 4p": 61, "Sn 5p": 18, "Sn 5s": 14, "the rest": 7}, "shares_of_the_lowest_empty_state_percent": {"Sn 5p": 39, "As 4s": 25, "Sn 5s": 11, "the rest": 25}}, "ground_state": {"method": "r²SCAN+rVV10", "program": "our DFT code", "energy_above_hull_meV_per_atom": 0, "magnetic_order": "none"}, "notes_on_the_results": {"notes": ["Part of Sn 5p lies far down, among the s bands, which pull its lower mark down to −9.1 eV, so that isn't given as a value.", "The highest energy at which Rb 4p holds most of the states is −12.09 eV, with no empty range between that and the next filled states. The highest energy at which K 3p holds most of the states is −14.74 eV, and the next band begins 1.95 eV above that.", "At the conduction-band bottom the band is so light that few k-points lie near it, so the shares within 0.3 eV of it may be off by 10 points.", "The remaining notes are on the crystal's structure and ground state.", "At its size, the gap in r²SCAN+rVV10 is typically 20 to 40% too narrow, by our tests, and can be under half the real one."]}, "run_times": {"this_property": ["Our DFT code, r²SCAN+rVV10 single point with density of states (6 atoms, 192 k-points, 1,280-point k-mesh for the density of states): 30 s on 16 vCPUs (Intel Xeon)."]}}